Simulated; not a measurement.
{"formula": "C10H14Cd2Cl4CuN4O8", "space_group": "P-1", "property": "orbital make-up of the electronic states", "method": {"name": "r²SCAN+rVV10, with Löwdin's projections of the states", "program": "our DFT code", "known_error": "In our tests on 61 crystals, our DFT code and VASP agreed within 0.05 eV on a centre and 1 point on a share nine times in ten, but another choice of orbitals often changes a share by 10 to 60% of itself, and typically moves a centre by 0.1 eV, or by 0.3 for an early metal's d and 0.7 for a metal's p."}, "notes": ["Our DFT code projects the states on free atoms' orbitals, made orthogonal by Löwdin's method, and our own script averages over energy, so counts and shares are approximate.", "A shell's centre is the mean energy of the middle 80% of its filled states, over all its element's atoms, and its marks are the means around their 10% and 90% points. Its count includes its share of the bonds, so a formally empty shell has one too.", "What a shell has below the lowest energy that is counted, as in the 2s bands of N, O and F, is left out, so its count can be short.", "In our tests against measurement (in arXiv:1505.05245 and arXiv:2007.11150), r²SCAN put the d states of Zn and Cd 1.6 to 3.2 eV too high.", "Energies are from the valence-band top, and states are counted down to −12 eV, or −17 for Cd 4d. A shell may have gaps between its marks, so its centre is a mean and needn't be a level. Weight in a distant band can pull a mark far out, and the centre too.", "The shares of the highest filled and the lowest empty state are means over any states that are degenerate with them. Those within 0.3 eV can differ, since a flatter band nearby can outweigh that state.", "The rest of the states lies in shells that aren't named, such as most elements' outer s, or in no orbital, as between the atoms. Most metals' empty p shells aren't projected on, so their neighbours' counts and shares take in part of that weight.", "The remaining notes are on the crystal's structure and ground state.", "r²SCAN binds monovalent Cu in oxides too weakly against divalent Cu and the metal, by about 0.1 eV for each Cu atom in our test against measurement. So it makes Cu₂O unstable against CuO and Cu, though the real one is stable.", "Without a U, the gap in r²SCAN+rVV10 of a compound with moments on an open d shell can be several times too narrow.", "r²SCAN+rVV10 can choose the wrong magnetic order, or give one to a crystal that really has none."], "caution": "The crystal's structure or ground state is in some doubt; see the notes after the results.", "values": {"filled_shells": {"Cu 3d": {"electrons_per_atom": 9.2, "centre_eV": -2.19, "lower_mark_eV": -4.6, "upper_mark_eV": -0.5}, "Cd 4d": {"electrons_per_atom": 10.0, "centre_eV": -7.13, "lower_mark_eV": -7.4, "upper_mark_eV": -6.2}, "C 2p": {"electrons_per_atom": 2.2, "centre_eV": -5.89, "lower_mark_eV": -9.3, "upper_mark_eV": -2.0}, "O 2p": {"electrons_per_atom": 4.9, "centre_eV": -4.29, "lower_mark_eV": -8.2, "upper_mark_eV": -1.6}, "N 2p": {"electrons_per_atom": 3.2, "centre_eV": -5.18, "lower_mark_eV": -9.0, "upper_mark_eV": -2.0}, "H 1s": {"electrons_per_atom": 0.5, "centre_eV": -6.99, "lower_mark_eV": -9.0, "upper_mark_eV": -4.3}, "Cl 3p": {"electrons_per_atom": 5.7, "centre_eV": -1.96, "lower_mark_eV": -3.8, "upper_mark_eV": -1.1}}, "shares_within_0.3_eV_of_the_valence_band_top_percent": {"Cu 3d": 61, "O 2p": 30, "N 2p": 3, "Cl 3p": 1, "C 2p": 1, "the rest": 4}, "shares_within_0.3_eV_of_the_conduction_band_bottom_percent": {"Cu 3d": 62, "O 2p": 16, "N 2p": 11, "C 2p": 2, "H 1s": 1, "the rest": 8}, "shares_of_the_highest_filled_state_percent": {"Cu 3d": 60, "O 2p": 31, "N 2p": 3, "C 2p": 1, "Cl 3p": 1, "the rest": 4}, "shares_of_the_lowest_empty_state_percent": {"Cu 3d": 62, "O 2p": 16, "N 2p": 11, "C 2p": 2, "H 1s": 1, "the rest": 8}, "other_spins_edge_below_the_valence_band_top_eV": 0.38, "other_spins_edge_above_the_conduction_band_bottom_eV": 0.37, "top_and_bottom_have_opposite_spins": false}, "structure": {"cell": {"a": 6.649, "b": 7.975, "c": 10.29, "alpha": 75.96, "beta": 74.68, "gamma": 86.93}, "sites": [["Cu", "1a", 0, 0, 0], ["Cd", "2i", 0.2884, 0.4933, 0.4123], ["C", "2i", 0.0021, 0.7403, 0.8653], ["C", "2i", 0.0467, 0.3581, 0.2165], ["C", "2i", 0.1613, 0.6894, 0.9468], ["C", "2i", 0.2539, 0.0673, 0.1816], ["C", "2i", 0.3035, 0.1675, 0.262], ["O", "2i", 0.1696, 0.7859, 0.0283], ["O", "2i", 0.2666, 0.5586, 0.9369], ["O", "2i", 0.2918, 0.093, 0.8072], ["O", "2i", 0.4539, 0.6491, 0.1811], ["N", "2i", 0.1023, 0.1153, 0.1182], ["N", "2i", 0.2001, 0.3122, 0.2787], ["H", "2i", 0.0365, 0.5242, 0.7699], ["H", "2i", 0.2316, 0.1464, 0.7308], ["H", "2i", 0.3358, 0.9498, 0.1678], ["H", "2i", 0.3777, 0.1855, 0.8126], ["H", "2i", 0.351, 0.6872, 0.1268], ["H", "2i", 0.4282, 0.1305, 0.3128], ["H", "2i", 0.4514, 0.4294, 0.8656], ["Cl", "2i", 0.017, 0.2969, 0.6191], ["Cl", "2i", 0.4034, 0.6982, 0.5436]], "relaxed_in": "r²SCAN+rVV10", "starting_structure": "a measured one from the Crystallography Open Database"}, "ground_state": {"method": "r²SCAN+rVV10", "program": "our DFT code", "energy_above_hull_meV_per_atom": 169, "magnetic_order": "ferromagnetic", "kind_of_order_is_decided_in_this_method": false}, "notes_on_the_results": {"notes": ["The remaining notes are on the crystal's structure and ground state.", "The magnetic order is undecided, since the lowest states are too close to rank with confidence."]}, "run_times": {"this_property": ["Our DFT code, r²SCAN+rVV10 single point with density of states (43 atoms, 48 k-points, 378-point k-mesh for the density of states, spin-polarised): 4.6 min on 16 vCPUs (AMD EPYC)."]}}